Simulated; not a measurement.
{"formula": "C9H16N2O3", "space_group": "P-1", "property": "effective masses", "method": {"name": "r²SCAN+rVV10 without spin–orbit coupling or phonons, as the bare bands' conductivity masses, averaged over each edge's carriers at 300 K", "program": "The DFT code and BoltzTraP2 26.3.1"}, "notes": ["A carrier's mass is the harmonic mean over directions.", "The distance to the next band is the least at one k-point, among the states within 0.1 eV of the edge.", "A density-of-states mass gives the effective density of states at 300 K, and can lie under the conductivity mass where a band isn't parabolic.", "Coordinates of k are in the reciprocal axes of the conventional cell.", "The remaining notes are on the crystal's structure and ground state.", "In a crystal of molecules, the gap in r²SCAN+rVV10 was typically 35 to 45% narrower than by G₀W₀ in our tests."], "values": {"electron_mass_mₑ": 8.9, "electron_masses_by_direction_mₑ": {"at 16° from c": 5.2, "at 22° from the normal to the bc plane": 13, "at 8° from [110]": 15}, "electron_density_of_states_mass_mₑ": 8.6, "effective_density_of_conduction_states_at_300_K_per_cm3": 6.3e+20, "conduction_bottom_at": "near k = (0.4, 0.26, −0.14)", "distance_to_the_next_conduction_band_eV": 0.01, "hole_mass_mₑ": 21, "hole_masses_by_direction_mₑ": {"at 27° from the normal to the bc plane": 13, "at 18° from b": 22, "at 10° from the normal to the ab plane": 43}, "hole_density_of_states_mass_mₑ": 11, "effective_density_of_valence_states_at_300_K_per_cm3": 9.1e+20, "valence_top_at": "zone-boundary point k = (0.5, 0.5, 0)", "distance_to_the_next_valence_band_eV": 0.0}, "structure": {"cell": {"a": 5.662, "b": 7.973, "c": 11.587, "alpha": 84.53, "beta": 78.19, "gamma": 71}, "sites": [["C", "2i", 0.0181, 0.1383, 0.3094], ["C", "2i", 0.0883, 0.4555, 0.6676], ["C", "2i", 0.1294, 0.6963, 0.866], ["C", "2i", 0.1552, 0.27, 0.7247], ["C", "2i", 0.217, 0.7364, 0.6165], ["C", "2i", 0.2564, 0.0478, 0.1123], ["C", "2i", 0.2787, 0.5509, 0.675], ["C", "2i", 0.4327, 0.8152, 0.6082], ["C", "2i", 0.485, 0.4323, 0.8537], ["H", "2i", 0.0329, 0.1992, 0.7054], ["H", "2i", 0.1029, 0.4643, 0.2915], ["H", "2i", 0.0832, 0.4475, 0.5748], ["H", "2i", 0.1492, 0.8369, 0.4621], ["H", "2i", 0.13, 0.2736, 0.8206], ["H", "2i", 0.1916, 0.9507, 0.0781], ["H", "2i", 0.3262, 0.1248, 0.0387], ["H", "2i", 0.3519, 0.193, 0.6901], ["H", "2i", 0.4052, 0.9804, 0.1624], ["H", "2i", 0.3807, 0.9474, 0.5667], ["H", "2i", 0.391, 0.3638, 0.9254], ["H", "2i", 0.3945, 0.6628, 0.2121], ["H", "2i", 0.3948, 0.2689, 0.4453], ["H", "2i", 0.3975, 0.5106, 0.1091], ["H", "2i", 0.4673, 0.4731, 0.6301], ["H", "2i", 0.4725, 0.827, 0.6947], ["O", "2i", 0.1223, 0.7044, 0.9718], ["O", "2i", 0.1651, 0.0119, 0.354], ["O", "2i", 0.169, 0.7224, 0.504], ["N", "2i", 0.0492, 0.1698, 0.1903], ["N", "2i", 0.2991, 0.5682, 0.7971]], "relaxed_in": "r²SCAN+rVV10", "starting_structure": "a measured one from the Crystallography Open Database"}, "ground_state": {"method": "r²SCAN+rVV10", "program": "dft", "energy_above_hull_meV_per_atom": 127, "magnetic_order": "none"}, "notes_on_the_results": {"notes": ["The conduction band comes within 0.02 eV of its bottom at the zone-boundary point k = (0.5, 0.5, 0) too."], "on_the_method": {"known_error": "We have no test on crystals of molecules or on bands as narrow as its electrons' and holes', whose masses depend strongly on the functional, and whose real carriers often hop as small polarons."}}, "run_times": {"this_property": ["r²SCAN+rVV10 single point with band energies, 6 runs (60 atoms, 24 k-points): from 7 s (bands at 1 k-point) to 39 s (bands at 320 k-points) on 16 vCPUs, summing to 2.3 min.", "BoltzTraP2, band interpolation and Boltzmann transport (60 atoms, 5 bands, 299 irreducible k-points): 6 s on 4 vCPUs (AMD EPYC).", "Together these used 38 vCPU-minutes."]}}